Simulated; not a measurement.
{"material": "amorphous Al₅₃B₄₇ oxynitride with 15% N", "nominal_atomic_percent": {"Al": 22.13, "B": 19.62, "N": 8.74, "O": 49.51}, "how_its_cells_were_made": "The learned potential PET-MAD-S 1.6 cooled 6 melts of about 103 atoms (starting temperature 3400 to 3800 K) at 94 to 110 K/ps, with its pressure corrected to DFT's, to 45% of their starting temperature, and then to 300 K in a few ps. VASP, in r²SCAN+rVV10 without spin, then relaxed each glass's atoms and volume at 0 K. Springs kept the hot anions from pairing. So fast a quench leaves more disorder than a real glass has, and the composition may really crystallise or unmix.", "cell": "Number 2 of 6. One cell's values scatter about the glass's.", "atoms_in_the_cell": {"Al": 23, "B": 20, "N": 9, "O": 51}, "structure": {"method": "A learned potential's quench, last relaxed in r²SCAN+rVV10 by our DFT code.", "cubic_cell_side_angstrom": 10.22, "positions_angstrom": {"Al": [[1.15, 7.0, 3.15], [4.08, 3.66, 1.58], [9.78, 9.39, 3.97], [1.99, 0.35, 8.19], [0.47, 6.17, 0.26], [9.16, 1.36, 7.82], [4.14, 6.26, 3.64], [4.96, 7.86, 5.93], [9.9, 2.12, 2.29], [6.04, 6.61, 8.73], [2.72, 2.61, 7.01], [1.41, 7.65, 6.03], [3.59, 5.57, 6.92], [2.55, 9.91, 5.19], [7.39, 9.89, 5.49], [0.48, 9.01, 1.0], [3.36, 8.85, 2.03], [1.36, 3.2, 9.77], [6.04, 1.91, 7.77], [1.71, 4.77, 4.95], [7.55, 7.12, 3.91], [5.75, 8.65, 0.47], [8.43, 2.61, 9.92]], "B": [[5.89, 2.86, 3.4], [2.67, 8.34, 9.82], [7.63, 4.48, 3.67], [1.05, 5.8, 8.18], [9.19, 1.87, 4.84], [10.04, 3.54, 6.47], [1.07, 4.29, 2.2], [5.67, 8.73, 3.5], [3.83, 1.49, 3.25], [4.18, 3.96, 9.12], [7.0, 3.86, 1.41], [5.69, 9.43, 7.91], [7.8, 6.91, 0.91], [5.31, 1.86, 5.45], [1.85, 0.34, 2.58], [8.16, 0.16, 0.76], [8.82, 6.37, 8.85], [9.78, 9.4, 7.35], [6.25, 3.97, 9.17], [7.87, 4.78, 7.44]], "N": [[5.57, 7.4, 4.21], [3.02, 0.31, 3.54], [2.02, 9.91, 1.36], [7.24, 3.92, 0.03], [1.24, 3.7, 6.34], [8.94, 6.61, 0.05], [0.63, 3.31, 1.27], [7.67, 6.06, 8.07], [4.98, 1.98, 4.02]], "O": [[0.97, 6.4, 4.79], [8.0, 5.52, 4.4], [2.87, 7.44, 3.04], [5.12, 8.83, 2.22], [5.89, 3.14, 1.99], [8.54, 1.54, 1.19], [0.91, 5.7, 1.91], [9.48, 2.19, 6.2], [9.92, 2.64, 8.98], [4.3, 5.11, 2.44], [5.24, 0.4, 8.22], [8.77, 0.6, 4.57], [5.76, 8.43, 8.85], [3.31, 3.81, 0.01], [0.09, 8.26, 2.59], [5.22, 2.89, 9.09], [7.65, 1.61, 8.65], [3.48, 4.12, 7.85], [7.9, 4.39, 2.3], [1.3, 5.03, 9.32], [6.76, 3.53, 4.19], [9.4, 2.77, 3.88], [2.39, 0.81, 6.51], [4.48, 2.36, 6.42], [3.23, 8.36, 5.85], [1.05, 9.07, 4.87], [9.24, 9.65, 0.41], [6.5, 1.38, 5.99], [6.07, 9.04, 6.6], [6.89, 9.99, 0.7], [3.42, 5.41, 5.15], [1.63, 4.05, 3.4], [4.95, 6.6, 7.17], [8.41, 8.44, 4.68], [7.83, 7.23, 2.21], [2.0, 6.35, 7.32], [2.65, 9.08, 8.72], [10.04, 6.29, 8.18], [5.23, 5.06, 9.29], [6.53, 7.02, 0.3], [0.53, 0.68, 2.97], [6.27, 9.76, 4.06], [3.8, 8.13, 0.36], [1.41, 7.72, 0.06], [6.85, 3.85, 7.74], [8.57, 9.96, 6.99], [0.17, 8.3, 7.03], [2.22, 2.01, 8.69], [3.44, 2.18, 2.16], [0.23, 0.15, 8.16], [9.04, 4.41, 6.79]]}}, "density": {"method": "The volume that VASP's r²SCAN+rVV10 gave after the learned potential's quench.", "known_error": "It was 4% from the measured density (root mean square) in 45 oxide glasses and dense films.", "g_per_cm3": 2.77}, "thermal_conductivity": {"method": "Calculated by the harmonic theory of Allen and Feldman, in r²SCAN+rVV10 without spin, by our plane-wave PAW DFT code. That relaxed the cell's atoms again at its volume, to 0.003 eV/Å, and found its force constants by perturbation theory, at 500 eV and Γ. They were interpolated to 4×4×4 wavevectors, with the long-ranged forces of the Born charges. A mode's diffusivity sums its couplings to the others by the heat flux, and we gave that sum's delta function a Gaussian's standard deviation of 1.8 meV, which is four spacings of the lower half of the modes. The modes have Bose–Einstein statistics, and the structure is frozen at every temperature. Anharmonicity, the long free paths of sound waves, any electrons' heat and a film's interfaces are left out.", "known_error": "It usually reads low, and it failed its check on films. For about 55 bulk oxide glasses at room temperature, it gave a median 0.8 of the measured value, and 0.65 to 1.1 for eight in ten. About a quarter of those were measured as diffusivities, which we multiplied by our own heat capacities. For 19 oxide and nitride films the median was 0.8 too, but that range was 0.5 to 1.6, and it predicted the changes between one laboratory's films no better than assuming none. In–Zn and In–Ga–Zn oxides read 0.45 to 0.75, and no oxide of Hf or Zr could be checked. Other temperatures are nearly unchecked, and the cold values can be much lower still, as Si₃N₄'s was at 100 K.", "at_300_k_w_per_m_k": 1.09, "along_x_y_and_z_at_300_k_w_per_m_k": [1.02, 1.07, 1.17], "by_temperature_w_per_m_k": {"100 K": 0.446, "150 K": 0.681, "200 K": 0.857, "250 K": 0.988, "300 K": 1.09, "400 K": 1.22, "500 K": 1.3, "600 K": 1.35}}, "dielectric_response": {"method": "Perturbation theory in r²SCAN+rVV10 by our DFT code, on a shifted 2×2×2 mesh, with the ions' part from the harmonic modes at Γ. One soft mode can dominate that part in a cell.", "known_error": "These weren't themselves checked against measurements. In 356 oxide cells both constants were a median 2% above those of a method in VASP, whose static constant erred by about 25% against measured oxides. That one was 1.6 to 1.8 times too high for five of nine films with much La or Zr, and only 0.4 to 0.6 of the four highest measured constants, those of Nb₂O₅, SrTa₂O₆, LaLuO₃ and a bismuth borate.", "electronic_dielectric_constant": 2.83, "static_dielectric_constant": 6.71, "mean_born_charges_e": {"Al": 2.8, "B": 2.17, "N": -2.0, "O": -1.76}}, "run_times": ["r²SCAN+rVV10 relaxation, perturbation theory with a field and Allen–Feldman sums in our DFT code (103 atoms): 620 s on 16 vCPUs (AMD EPYC)."]}